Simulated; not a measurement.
{"formula": "Sr3Co2IrO9", "space_group": "C2", "property": "electric field gradients and quadrupole couplings", "method": {"name": "r²SCAN+U (U = 2.3 eV on Co)", "program": "our DFT code", "known_error": "In our tests on 74 crystals, none a known magnet or with a U, 83 quadrupole couplings lay typically 10% from the measured ones, but small ones can be far off, and in four salts with nearly degenerate d orbitals Fe's Mössbauer splittings were mostly 1.6 to 3 times too large."}, "notes": ["The gradients are for atoms at rest. Vzz is the tensor's principal value of largest size. A coupling is the size of eQVzz/h, for the isotope's tabulated quadrupole moment Q (Stone, IAEA, INDC(NDS)-0833, 2021). A site's number counts its element's sites in the structure's order. The gradients are calculated with harder PAW data than usual, which can change the gradients at elements other than Ir by about a tenth.", "Spin–orbit coupling is left out, which can move the gradients at and beside Ir. In our tests it moved some heavy elements' by next to nothing, and Bi's in Bi₂Se₃ by over half.", "The gradient at Ir is less sure than the known error says. In our repeats of gradients over 0.3 × 10²¹ V/m² that passed our other checks, our DFT code's and VASP's sizes differed by over a quarter at 17 of 48 sites of Ni and 12 of 44 of Ir, against 4% of all others.", "The gradients are those of the magnetic state, whose order, uneven filling of the orbitals or slight distortion can give a site a gradient or an asymmetry that the structure's symmetry forbids. Where it makes a site's atoms differ, the largest is given. An NQR line leaves out the hyperfine field of that order, which would split it.", "The remaining notes are on the crystal's structure and ground state.", "The magnetic orders were compared without spin–orbit coupling, which is strong on Ir, and can change which is lowest.", "r²SCAN+U can choose the wrong magnetic order, or give one to a crystal that really has none.", "With a U, an order of the d orbitals can distort a crystal far more than it really does."], "caution": "The crystal's structure or ground state is in some doubt; see the notes after the results.", "structure": {"cell": {"a": 9.669, "b": 5.518, "c": 6.781, "beta": 90.81}, "sites": [["Sr", "2a", 0, 0, 0], ["Sr", "4c", 0.1659, 0.4996, 0.3285], ["Co", "4c", 0.1666, 0.5018, 0.8509], ["Ir", "2b", 0, 0.0023, 0.5], ["O", "2a", 0, 0.4862, 0], ["O", "4c", 0.0831, 0.7583, 0.6638], ["O", "4c", 0.0864, 0.2526, 0.6593], ["O", "4c", 0.1597, 0.9996, 0.3349], ["O", "4c", 0.2464, 0.232, 0.0024]], "relaxed_in": "r²SCAN+U (U = 2.3 eV on Co)", "starting_structure": "a calculated one from the Alexandria database"}, "values": {"sites": {"Sr1": {"Vzz_1e21_V_per_m2": 2.04, "asymmetry": 0.07, "isotope": "87Sr", "quadrupole_coupling_size_MHz": 15.0, "highest_NQR_line_MHz": 2.5}, "Sr2": {"Vzz_1e21_V_per_m2": -1.22, "asymmetry": 0.65, "isotope": "87Sr", "quadrupole_coupling_size_MHz": 9.02, "highest_NQR_line_MHz": 1.45}, "Co": {"Vzz_1e21_V_per_m2": 15.9, "asymmetry": 0.19, "isotope": "59Co", "quadrupole_coupling_size_MHz": 162, "highest_NQR_line_MHz": 34.5}, "O1": {"Vzz_1e21_V_per_m2": 8.49, "asymmetry": 0.06, "isotope": "17O", "quadrupole_coupling_size_MHz": 5.26, "highest_NQR_line_MHz": 1.58}, "O2": {"Vzz_1e21_V_per_m2": 9.69, "asymmetry": 0.12, "isotope": "17O", "quadrupole_coupling_size_MHz": 6.0, "highest_NQR_line_MHz": 1.79}, "O3": {"Vzz_1e21_V_per_m2": 9.57, "asymmetry": 0.01, "isotope": "17O", "quadrupole_coupling_size_MHz": 5.92, "highest_NQR_line_MHz": 1.78}, "O4": {"Vzz_1e21_V_per_m2": 9.19, "asymmetry": 0.09, "isotope": "17O", "quadrupole_coupling_size_MHz": 5.69, "highest_NQR_line_MHz": 1.7}, "O5": {"Vzz_1e21_V_per_m2": 7.58, "asymmetry": 0.23, "isotope": "17O", "quadrupole_coupling_size_MHz": 4.69, "highest_NQR_line_MHz": 1.39}}}, "ground_state": {"method": "r²SCAN+U", "program": "our DFT code", "energy_above_hull_meV_per_atom": 20, "magnetic_order": "antiferromagnetic", "kind_of_order_is_decided_in_this_method": false}, "notes_on_the_results": {"notes": ["By Löwdin's projections, Ir's d orbitals hold 6.57 electrons, and dxy + dx²−y² − (dxz + dyz)/2 − dz² is −0.01, with z along the axis of Vzz. These counts move charge from anions to cations, so they compare only between sites with like neighbours, and to about 0.03 electron. A positive imbalance makes Vzz more positive, but uneven p orbitals, which aren't counted, often outweigh it.", "The remaining notes are on the crystal's structure and ground state.", "The crystal's relaxation began in space group P-3m1 with 15 atoms in the primitive cell, and didn't keep that symmetry.", "The electrons with a U may settle in several states, and this is the lowest that a search found in this cell.", "The crystal has moments on Ir, which has no U, and in our tests on such compounds the gap in r²SCAN+U was typically a third of HSE06's."]}, "run_times": {"this_property": ["Our DFT code, r²SCAN+U single point with electric field gradients (30 atoms, 120 k-points, spin-polarised, 800 eV cutoff): 2.8 min on 16 vCPUs (AMD EPYC).", "Our DFT code, r²SCAN+U single point (30 atoms, 120 k-points, spin-polarised): 88 s on 16 vCPUs (AMD EPYC).", "Together these used 69 vCPU-minutes."]}}